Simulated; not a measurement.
{"formula": "Dy4Te3S4", "space_group": "C2/m", "property": "electronic permittivity and Born charges", "method": {"name": "HSE06 perturbation theory, with the ions held, on the structure from r²SCAN+rVV10", "program": "our DFT code", "known_error": "In our tests of HSE06 on 19 crystals without moments, the electronic permittivity was typically 2% from the measured one, and at worst 35% too low, but no tested crystal had 4f in the core."}, "notes": ["The indices and the reflectance, at normal incidence, hold well below the gap and above the vibrations, and the polarisability is by Clausius and Mossotti's relation. A single permittivity is a mean over directions, and the single index and the reflectance follow from the mean electronic permittivity. The principal indices are listed lowest first, and the birefringence is their spread.", "Tensors have x along a and y in the plane of a and b, and a Born tensor is that of the atom at its site's listed position, with a row for each direction of the field. An element's sites are numbered in the structure's order.", "The structure's stability wasn't tested in HSE06.", "The values leave out spin–orbit coupling.", "The remaining notes are on the crystal's structure and ground state.", "Dy is calculated as trivalent, with its 4f electrons held in the core, so their moment and levels are left out. Its PAW file is pslibrary's, regenerated with an added f projector that was set by agreement with VASP.", "The gap in r²SCAN+rVV10 is typically 20 to 30% too narrow, by our tests.", "The ground state's values with spin–orbit coupling are our DFT code's without it, plus the changes that VASP finds in r²SCAN, since our DFT code can't add it with our PAW files that hold 4f electrons in the core."], "caution": "Some of these results are doubtful; see the notes after them.", "values": {"electronic_permittivity": 7.32, "refractive_index": 2.71, "principal_refractive_indices": [2.565, 2.659, 2.884], "birefringence": 0.319, "reflectance_below_the_gap": 0.212, "electronic_polarisability_Å3_per_formula_unit": 48.5, "electronic_permittivity_tensor": [[7.84, 0, -0.61], [0, 6.58, 0], [-0.61, 0, 7.55]], "born_charges_e": [{"site": "Dy", "mean": 3.86, "tensor": [[3.79, -0.1, 0.44], [-0.14, 3.78, -0.2], [0.44, -0.18, 4.0]]}, {"site": "Te1", "mean": -2.86, "tensor": [[-2.91, 0, -0.42], [0, -2.66, 0], [-0.41, 0, -3.01]]}, {"site": "Te2", "mean": -0.93, "tensor": [[-0.24, 0, -1.24], [0, -1.68, 0], [-1.23, 0, -0.85]]}, {"site": "S1", "mean": -2.68, "tensor": [[-2.85, 0, 0.28], [0, -2.24, 0], [0.3, 0, -2.97]]}, {"site": "S2", "mean": -2.67, "tensor": [[-3.04, 0, 0.29], [0, -2.3, 0], [0.24, 0, -2.68]]}]}, "structure": {"cell": {"a": 6.693, "b": 13.771, "c": 6.68, "beta": 103.2}, "sites": [["Dy", "8j", 0.2394, 0.3394, 0.744], ["Te", "2a", 0, 0, 0], ["Te", "4i", 0.3673, 0, 0.6348], ["S", "4g", 0, 0.2824, 0], ["S", "4h", 0, 0.2113, 0.5]], "relaxed_in": "r²SCAN+rVV10", "starting_structure": "a calculated one from the Materials Project"}, "ground_state": {"method": "r²SCAN+rVV10", "program": "our DFT code", "energy_above_hull_meV_per_atom": 0, "magnetic_order_without_4f_moments": "none"}, "notes_on_the_results": {"notes": ["The field's k-mesh was a little too coarse. So HSE06's response is corrected by two thirds of the change that r²SCAN shows from that mesh to a converged one, since HSE06's electronic permittivity changed by about that share in our tests. Uncorrected, the mean electronic permittivity is 7.21."]}, "run_times": {"this_property": ["Our DFT code, HSE06 single point (11 atoms, 20 k-points): 59 s on 16 vCPUs (AMD EPYC).", "Our DFT code, HSE06 DFPT permittivity and Born charges with their ground state (11 atoms, 20 k-points): 13 min on 16 vCPUs (Intel Xeon).", "Our DFT code, HSE06 DFPT permittivity and Born charges with their ground state (11 atoms, 60 k-points): 17 min on 32 vCPUs (AMD EPYC).", "Our DFT code, r²SCAN DFPT permittivity and Born charges with their ground state, 3 runs (11 atoms): from 49 s (20 k-points) to 3.3 min (60 k-points, 96-point k-mesh for the field's response in a reduced basis, 1,280-point k-mesh for the sum of the electric susceptibility) on 16 vCPUs, summing to 7.3 min.", "Together these used 15 vCPU-hours."]}}